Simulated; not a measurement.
{"formula": "Ba3SnO", "space_group": "Imma", "property": "Seebeck coefficient against doping and temperature", "of": {"carriers": "holes"}, "method": {"name": "Boltzmann equation at a constant relaxation time, on HSE06's bands with spin–orbit coupling, as our own script fitted them to its levels and r²SCAN's", "program": "The DFT code and BoltzTraP2 26.3.1", "known_error": "In our tests on five undoped semimetals at 300 K, it had the wrong sign in two, and missed the measured coefficients by 8 to 79 μV/K, while it gave another, Fe₂VAl, a false gap of about 1 eV. In later tests with the DFT code on ScAs and WSi₂, whose bands overlap by over 1 eV, it had the right signs, and missed their small coefficients by up to 7 μV/K. In our tests on 16 doped crystals with gaps under 1 eV in r²SCAN, it missed 66 measured coefficients by 20 μV/K in the median, and nine in ten by under 70."}, "notes": ["BoltzTraP2 interpolated the bands from 280 k-points that symmetry leaves distinct, and misses further points near the edges by about 3 meV.", "Each mass is that of one parabolic band with as many holes and the same conductivity or Seebeck coefficient. Those are of the holes alone, and count the undoped crystal's own among them.", "The values without an axis are for grains of all orientations side by side.", "While one sign of carrier conducts, the coefficient depends on how the relaxation time changes with energy, and not on its length. The second set of values has scattering in proportion to the density of states, which in doped crystals missed measurements by more, nearly always falling short, and sometimes had the wrong sign.", "Doping only moves the Fermi level in the static crystal's bands, which is crude at 10²¹ per cm³. Phonon drag and polarons are left out, and whether the crystal can be so doped or so heated isn't calculated."], "caution": "Some of these results are doubtful; see the notes after them.", "structure": {"cell": {"a": 7.686, "b": 10.868, "c": 7.695}, "sites": [["Ba", "4e", 0, 0.25, 0.0211], ["Ba", "8g", 0.25, 0.5106, 0.25], ["Sn", "4e", 0, 0.25, 0.5002], ["O", "4a", 0, 0, 0]], "relaxed_in": "r²SCAN+rVV10", "starting_structure": "a guess, made by putting other elements into another crystal's structure, and relaxing or resizing it with learned potentials"}, "values": {"net_doping_per_cm3": [1e+18, 1e+19, 1e+20, 1e+21], "seebeck_coefficient_microvolt_per_K": {"300 K": [25, 133, 48, null], "600 K": [23, 59, 92, null], "900 K": [26, 42, 108, 72]}, "seebeck_coefficient_with_scattering_by_density_of_states_microvolt_per_K": {"300 K": [-5, 54, 12, null], "600 K": [41, 51, 34, null], "900 K": [44, 47, 43, -42]}, "seebeck_coefficient_by_axis_microvolt_per_K": {"a": {"300 K": [20, 131, 48, null], "600 K": [20, 57, 92, null], "900 K": [23, 39, 107, 73]}, "b": {"300 K": [25, 134, 49, null], "600 K": [25, 61, 93, null], "900 K": [27, 43, 109, 72]}, "c": {"300 K": [29, 133, 47, null], "600 K": [26, 61, 91, null], "900 K": [29, 44, 108, 70]}}, "conductivity_over_relaxation_time_1e18_per_ohm_m_s": {"300 K": [1.3, 2.1, 13, null], "600 K": [4.0, 4.3, 12, null], "900 K": [7.1, 7.3, 12, 47]}, "conductivity_over_relaxation_time_by_axis_1e18_per_ohm_m_s": {"a": {"300 K": [1.3, 2.0, 12, null], "600 K": [4.0, 4.3, 12, null], "900 K": [7.1, 7.2, 11, 46]}, "b": {"300 K": [1.3, 2.0, 12, null], "600 K": [3.9, 4.2, 12, null], "900 K": [6.9, 7.1, 11, 46]}, "c": {"300 K": [1.4, 2.2, 13, null], "600 K": [4.2, 4.5, 12, null], "900 K": [7.3, 7.5, 12, 48]}}, "undoped_seebeck_coefficient_microvolt_per_K": {"300 K": 1, "600 K": 19, "900 K": 24}, "undoped_seebeck_coefficient_with_scattering_by_density_of_states_microvolt_per_K": {"300 K": -11, "600 K": 40, "900 K": 44}, "undoped_seebeck_coefficient_by_axis_microvolt_per_K": {"a": {"300 K": -4, "600 K": 16, "900 K": 21}, "b": {"300 K": 1, "600 K": 20, "900 K": 25}, "c": {"300 K": 5, "600 K": 21, "900 K": 27}}, "undoped_conductivity_over_relaxation_time_1e18_per_ohm_m_s": {"300 K": 1.3, "600 K": 4.0, "900 K": 7.1}, "undoped_conductivity_over_relaxation_time_by_axis_1e18_per_ohm_m_s": {"a": {"300 K": 1.3, "600 K": 4.0, "900 K": 7.1}, "b": {"300 K": 1.3, "600 K": 3.9, "900 K": 6.9}, "c": {"300 K": 1.4, "600 K": 4.2, "900 K": 7.3}}, "undoped_carriers_of_each_sign_per_cm3": {"300 K": 3.4e+18, "600 K": 1.6e+19, "900 K": 3.6e+19}, "fermi_level_below_the_valence_band_top_eV": {"300 K": [-0.02, 0.01, 0.16, null], "600 K": [-0.01, 0.01, 0.14, null], "900 K": [0.0, 0.01, 0.12, 0.47]}, "conductivity_mass_in_electron_masses": {"300 K": [0.16, 0.17, 0.22, null], "600 K": [0.2, 0.2, 0.24, null], "900 K": [0.24, 0.25, 0.28, 0.6]}, "seebeck_mass_in_electron_masses": {"300 K": [0.44, 0.43, 0.35, null], "600 K": [0.39, 0.38, 0.38, null], "900 K": [0.4, 0.4, 0.42, 0.83]}, "highest_power_factor_over_relaxation_time_1e10_W_per_m_K2_s": {"300 K": 5.2, "600 K": 10, "900 K": 24}, "doping_at_that_power_factor_per_cm3": {"300 K": 2e+19, "600 K": 1e+21, "900 K": 1e+21}, "seebeck_coefficient_at_that_power_factor_microvolt_per_K": {"300 K": 117, "600 K": 46, "900 K": 72}, "with_a_coefficient_of_at_least_100_microvolt_per_K": {"highest_power_factor_over_relaxation_time_1e10_W_per_m_K2_s": {"600 K": 9.8, "900 K": 18}, "doping_at_that_power_factor_per_cm3": {"600 K": 8e+19, "900 K": 2e+20}, "seebeck_coefficient_at_that_power_factor_microvolt_per_K": {"600 K": 101, "900 K": 101}}, "gap_of_these_bands_eV": 0.02}, "ground_state": {"method": "r²SCAN+rVV10", "program": "dft", "energy_above_hull_meV_per_atom": 0, "magnetic_order": "none"}, "notes_on_the_results": {"notes": ["The bands are r²SCAN's, corrected by a fit to HSE06's own levels at 48 k-points. Near the edges the fit misses a point that is left out of it by about 10 meV, on average.", "The bands have a gap of 0.02 eV, against next to no gap or overlap in r²SCAN with spin–orbit coupling. A narrow gap or an overlap can change much with the method, and these results with it.", "Within 0.3 eV of their top, the valence bands have maxima at a point near k = (0, 0.2, 0) (2 valleys) and at a point near k = (0.1, 0, 0.1) (4 valleys). Here k is in the reciprocal axes of the conventional cell. Near the valence band's top the fit misses one of HSE06's own levels by 31 meV, so a valley there may be only the fit's, and the holes' masses and coefficients may be well off. Valleys with a barrier of under 15 meV between them count as one.", "If the real crystal has a gap, even HSE06 may leave it too narrow or closed, since the structure was relaxed without one, which can move the bonds that set it.", "The undoped crystal's own electrons and holes change the coefficient by 10 μV/K or more up to 10¹⁹ per cm³ at 300 K, up to 10¹⁹ at 600 K and up to 10²⁰ at 900 K, and the second set's often at heavier doping and lower temperature too. Those values hang on the gap, and on giving electrons and holes the same relaxation time.", "The undoped values hang on the gap, and the coefficient above all on the assumption that electrons and holes have the same relaxation time. At 300 K the two sets disagree even in its sign, so the bands alone don't settle it.", "A null Seebeck coefficient at one doping is where the Fermi level would lie over 0.5 eV beyond the gap, which wasn't calculated.", "The highest power factor is sought among the dopings of 10¹⁷ to 10²¹ per cm³ that give the coefficient the carriers' own sign, and leave the Fermi level within 0.5 eV of the gap. At 600 and 900 K it is still rising at one of those limits. At 600 and 900 K its coefficient is under 100 μV/K in size, so the carriers' own conduction of heat would leave a poor thermoelectric.", "The remaining notes are on the crystal's structure and ground state.", "The crystal's relaxation began in space group Pnma with 20 atoms in the primitive cell, and ended within 0.03 Å of the higher symmetry of space group Imma.", "The ground state's bands, in r²SCAN+rVV10, touch or overlap only slightly, and that functional can close a real gap."]}, "run_times": {"this_property": ["r²SCAN single point, 2 runs (10 atoms): 15 s (3×3×3 k-mesh) and 52 s (300 k-points) on 4 vCPUs (Intel Xeon).", "r²SCAN single point with band energies, 2 runs (10 atoms, 5×5×5 k-mesh): 11 s (bands at 153 k-points) and 16 s (bands at 370 k-points) on 16 vCPUs (AMD EPYC).", "r²SCAN single point with band energies (10 atoms, 5×5×5 k-mesh, bands at 20 k-points): 34 s on 4 vCPUs (Intel Xeon).", "r²SCAN+SOC single point with band energies, 6 runs (10 atoms, 192 k-points): from 16 s (bands at 10 k-points) to 37 s (bands at 27 k-points) on 16 vCPUs, summing to 3.0 min.", "Gaussian-process model of a hybrid's correction to the bands, 4 runs: 2 to 3 s each on 4 vCPUs (AMD EPYC), summing to 10 s.", "HSE06+SOC single point with band energies, 3 runs (10 atoms, 16 k-points, light settings): from 54 s to 2.2 min (both of those: bands at 12 k-points) on 16 vCPUs, summing to 4.3 min.", "BoltzTraP2, band interpolation and Boltzmann transport (10 atoms, 14 bands, 280 irreducible k-points): 12 s on 4 vCPUs (AMD EPYC).", "BoltzTraP2, band interpolation and search for valleys (10 atoms, 14 bands, 280 irreducible k-points): 8 s on 4 vCPUs (AMD EPYC).", "Together these used 2.2 vCPU-hours."]}}